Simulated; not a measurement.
{"formula": "Cr3Pd2", "space_group": "C2/m", "property": "orbital make-up of the electronic states", "method": {"name": "r²SCAN, with Löwdin's projections of the states", "program": "our DFT code", "known_error": "In our tests on 61 crystals, our DFT code and VASP agreed within 0.05 eV on a centre and 1 point on a share nine times in ten, but another choice of orbitals often changes a share by 10 to 60% of itself, and typically moves a centre by 0.1 eV, or by 0.3 for an early metal's d and 0.7 for a metal's p."}, "notes": ["Our DFT code projects the states on free atoms' orbitals, made orthogonal by Löwdin's method, and our own script averages over energy, so counts and shares are approximate.", "A shell's centre is the mean energy of the middle 80% of its filled states, over all its element's atoms, and its marks are the means around their 10% and 90% points. Its count includes its share of the bonds, so a formally empty shell has one too.", "Energies are from the Fermi level, and states are counted down to −12 eV, or −17 for Cr 3d. A shell may have gaps between its marks, so its centre is a mean and needn't be a level. Weight in a distant band can pull a mark far out, and the centre too.", "Densities of states are of both spins, and are converged to about 5%, except beside narrow peaks and in dips. Those at the Fermi level are averaged over about 0.1 eV, so beside a steep edge they take in its tail.", "The rest of the states lies in shells that aren't named, such as most elements' outer s, or in no orbital, as between the atoms. Most metals' empty p shells aren't projected on, so their neighbours' counts and shares take in part of that weight.", "The remaining notes are on the crystal's structure and ground state.", "r²SCAN puts the magnetic metals Cr, Fe and Co too low in energy beside many of their compounds, so one that has been made can seem unstable, most of all where that element is among its competing phases.", "r²SCAN can give a metal moments that are too large, or that the real one lacks, and can choose the wrong order.", "r²SCAN's large moments on Cr made several metals' volumes over 5% too large in our tests."], "structure": {"cell": {"a": 13.333, "b": 4.02, "c": 2.706, "beta": 95.54}, "sites": [["Cr", "2a", 0, 0, 0], ["Cr", "4i", 0.4031, 0, 0.3141], ["Pd", "4i", 0.1958, 0, 0.2222]], "relaxed_in": "r²SCAN", "starting_structure": "a calculated one from the Open Quantum Materials Database"}, "values": {"filled_shells": {"Cr 3d": {"electrons_per_atom": 5.0, "centre_eV": -1.97, "lower_mark_eV": -3.9, "upper_mark_eV": -0.6}, "Pd 4d": {"electrons_per_atom": 9.3, "centre_eV": -3.15, "lower_mark_eV": -4.8, "upper_mark_eV": -1.1}}, "states_at_the_fermi_level_per_eV_per_atom": 0.6, "mean_states_per_eV_per_atom_in_ranges_from_the_fermi_level": {"−1.5 to 0 eV": 1.25, "−0.3 to 0 eV": 0.66, "0 to 0.3 eV": 0.6, "0 to 1.5 eV": 0.5}, "shares_at_the_fermi_level_percent": {"Cr 3d": 57, "Pd 4d": 24, "the rest": 19}, "states_at_the_fermi_level_per_eV_per_atom_of_its_element": {"Cr 3d": 0.57, "Pd 4d": 0.36}}, "ground_state": {"method": "r²SCAN", "program": "our DFT code", "energy_above_hull_meV_per_atom": 93, "magnetic_order": "antiferromagnetic"}, "notes_on_the_results": {"notes": ["Within 1.5 eV of the Fermi level the density of states, per eV and atom and averaged over about 0.1 eV, is highest (2.24) at −1.45 eV. Within 1.5 eV of the Fermi level it is lowest (0.37) at +0.90 eV.", "The remaining notes are on the crystal's structure and ground state.", "The crystal's relaxation began in space group I4/mmm with 5 atoms in the primitive cell, and didn't keep that symmetry."]}, "run_times": {"this_property": ["Our DFT code, r²SCAN single point with density of states (10 atoms, 567 k-points, 3,757-point k-mesh for the density of states, spin-polarised): 3.5 min on 16 vCPUs (Intel Xeon)."]}}